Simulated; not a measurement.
{"formula": "Nb3NiRu2", "space_group": "Cmmm", "property": "Mössbauer parameters", "of": {"nucleus": "99Ru"}, "method": {"name": "r²SCAN", "program": "dft", "known_error": "In our tests its isomer shifts missed 11 measured ones by 0.06 mm/s on average, of a range of 1.9."}, "notes": ["The parameters are for atoms at rest. Velocities are for the γ ray of 89.4 keV. The coupling is eQVzz, for the excited level's tabulated quadrupole moment Q of +231 mb (Stone, IAEA, INDC(NDS)-0833, 2021). A site's number counts its element's sites in the structure's order.", "The isomer shift is against Ru metal, from the density at the nucleus by a straight line that is fitted to the measured shifts of 11 sites. Four of those are complex ions, which we calculated in salts of our own choice. We haven't compared this nucleus's calculated couplings with measured ones."], "structure": {"cell": {"a": 4.329, "b": 13.334, "c": 6.36}, "sites": [["Nb", "4k", 0, 0, 0.2579], ["Nb", "8n", 0, 0.3226, 0.2336], ["Ni", "4i", 0, 0.1375, 0], ["Ru", "2b", 0.5, 0, 0], ["Ru", "2c", 0.5, 0, 0.5], ["Ru", "4j", 0, 0.1663, 0.5]], "relaxed_in": "r²SCAN", "starting_structure": "a calculated one from the Alexandria database"}, "values": {"sites": {"Ru1": {"isomer_shift_mm_per_s": 0.1, "quadrupole_coupling_mm_per_s": 0.54, "Vzz_1e21_V_per_m2": 6.97, "asymmetry": 0.55, "Vzz_axis": "along c"}, "Ru2": {"isomer_shift_mm_per_s": -0.05, "quadrupole_coupling_mm_per_s": -0.44, "Vzz_1e21_V_per_m2": -5.66, "asymmetry": 0.37, "Vzz_axis": "along b"}, "Ru3": {"isomer_shift_mm_per_s": 0.11, "quadrupole_coupling_mm_per_s": -0.11, "Vzz_1e21_V_per_m2": -1.37, "asymmetry": 0.27, "Vzz_axis": "along a"}}, "mean_isomer_shift_mm_per_s": 0.06}, "ground_state": {"method": "r²SCAN", "program": "dft", "energy_above_hull_meV_per_atom": 83, "magnetic_order": "none"}, "notes_on_the_results": {"notes": ["At Ru3, a coarser mesh of k-points changes the quadrupole coupling by 0.01 mm/s.", "By Löwdin's projections, Ru1's d orbitals hold 7.30 electrons, and dxy + dx²−y² − (dxz + dyz)/2 − dz² is −0.01, with z along the axis of Vzz; Ru2's d orbitals hold 7.33 electrons, and dxy + dx²−y² − (dxz + dyz)/2 − dz² is −0.07, with z along the axis of Vzz; Ru3's d orbitals hold 7.31 electrons, and dxy + dx²−y² − (dxz + dyz)/2 − dz² is −0.02, with z along the axis of Vzz. These counts move charge from anions to cations, so they compare only between sites with like neighbours, and to about 0.03 electron. A positive imbalance makes Vzz more positive, but uneven p orbitals, which aren't counted, often outweigh it."]}, "run_times": {"this_property": ["r²SCAN single point with electric field gradients (12 atoms, 1,050 k-points): 16 s on 16 vCPUs (AMD EPYC).", "r²SCAN single point with electric field gradients (12 atoms, 480 k-points): 57 s on 4 vCPUs (Intel Xeon).", "r²SCAN single point (12 atoms, 480 k-points): 66 s on 4 vCPUs (Intel Xeon).", "Together these used 12 vCPU-minutes."]}}